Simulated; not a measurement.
{"property": "capture of carriers at a defect's level", "host": "Hf₀.₅Zr₀.₅O₂ in hafnia's polar orthorhombic form, with Hf and Zr in alternate (001) planes", "formula": "HfZrO4", "space_group": "Pc", "defect": "Al on a site of Hf next to Ta on a site of Hf", "symbol": "Al_Hf–Ta_Hf", "level": "(0/-1)", "series": ["Capture at the levels of Al_Hf–Ta_Hf in Hf₀.₅Zr₀.₅O₂ in hafnia's polar orthorhombic form, with Hf and Zr in alternate (001) planes", "Capture at the (0/-1) level of Al_Hf in Hf₀.₅Zr₀.₅O₂ in hafnia's polar orthorhombic form, with Hf and Zr in alternate (001) planes, alone and with a neighbouring defect", "Capture at the (0/-1) level of Ta_Hf in Hf₀.₅Zr₀.₅O₂ in hafnia's polar orthorhombic form, with Hf and Zr in alternate (001) planes, alone and with a neighbouring defect"], "method": "Every value is calculated by DFT, and not measured, in our plane-wave PAW DFT code. Each is under its method's name: the screened hybrid HSE06; DD-r²SCAN, which is r²SCAN with a share of 1/ε∞ = 0.205 of unscreened exact exchange; the middle-range hybrid HISS; or plain r²SCAN, whose gap is too narrow. The cell has 144 sites, on r²SCAN's lattice, with one mean-value k-point and smooth cutoffs centred on 510 eV (HSE06 and HISS) and 540 eV (DD-r²SCAN and r²SCAN). Each charge's start came from a search of many sites, shapes and spins in r²SCAN and HSE06, on an earlier build. HSE06 relaxed those starts. To find two states that a downhill path joins, one charge's structure is then given the other charge and relaxed. Each method relaxed both states at those spins, and followed each along the line through the minima, with closed shells kept unpolarised. Lower electronic states were searched for at both minima's structures, and not at the other points. The points take a looser SCF tolerance than the default, which moved a test's energy by under 0.2 meV. Where the carrier leaves its orbital on the defect, the difference of the two curves is extended as a straight line. Levels have Kumagai and Oba's correction (Phys. Rev. B 89, 195205), and count from that method's own band edges. The ions beyond the cell are added, as a second vibration that a point charge displaces, to the relaxation energies, Huang–Rhys factors, light, barriers and cross-sections. Cross-sections follow Alkauskas, Yan and Van de Walle (Phys. Rev. B 90, 075202), on each method's anharmonic curves. All take HSE06's electron–phonon coupling with the bands within 26 meV of the edge, uncorrected for the cell's charge, and a point charge's Sommerfeld factor at HSE06's harmonic mean mass. That analysis is by our own code. There is no spin–orbit coupling, dispersion term, vibrational entropy or narrowing of the gap by vibrations.", "lab_check": {"result": "This kind missed most of the marks that were set before it was compared with measurements. Only its levels passed. The figures are HSE06's, mostly for Si, Ge and GaN, and no gate oxide or silicon nitride was checked.", "levels": "Passed in HSE06 and DD-r²SCAN, and missed in the other two. 55 of 57 were found, and missed by 0.13 eV on average (10% of the gap), and by up to 0.67. DD-r²SCAN's missed by 0.13, HISS's by 0.18 and r²SCAN's by 0.28. Differences within a host missed by 0.14 eV, which is 90% of their mean size, though those over 0.2 eV had the right sign in 93% of pairs. The only three in oxides (Ga₂O₃ and ZnO) were all about 0.4 eV too shallow (34 to 71% of their depth). HSE06's gaps of GaN and AlN are 8% too narrow, and the other hybrids' 5 to 16% too wide. Oxides' gaps may be further off.", "relaxation_energies": "Missed. 20 were too large by 0.17 eV on average (53% of the measured mean), as an offset and not a factor, and the other hybrids' were larger still. In GaN about 0.07 eV of that comes from how the measured ones are defined. Changes within a host were good to 28%, and those over 0.1 eV had the right sign in 96% of pairs. Ten phonon energies were 37% too low, largely as they leave out the ions beyond the cell.", "light": "Missed. All 16 energies were too low, by 0.45 eV on average (17%; DD-r²SCAN's missed by 12% and HISS's by 11%) and by up to 1.3 in ZnO, though changes over 0.2 eV within a host all had the right sign. Ten widths in GaN were within 11% on average, but their order was unreliable.", "cross_sections": "Missed badly. 30 of 44 got a value. The 16 that release under three times their relaxation energy were off by a median factor of 10, and by up to 10⁵. The other 14 were off by a median factor of about 6,000, and by up to 10¹⁰ or more, nearly all too low, as were all 7 at attractive centres.", "barriers": "Missed. The cross-sections' own had a value for only 11, which missed by 0.02 eV on average, or as much as their size. Of the 16 classical barriers on the curves, 8 were under 0.1 eV, and the rest were 0.12 to 2.3 eV. So a high barrier or a small cross-section here doesn't show that the real capture is slow."}, "known_error": "A random sample, of 69 levels of 25 defects, was repeated in HSE06 in a cell about twice as large, at one k-point. In gaps over 2 eV the levels moved by 0.3% of the gap on average, the relaxation energies by 1.5% of their mean and the barriers by 5% of theirs. In narrower gaps those were 1.3%, 7% and 27%, the last mostly in a few cases. Cross-sections typically moved under twofold, but at worst by over 10⁵ (in Ge). By the later, fuller set of those repeats, about one in nine distances between the minima, and one in seven Huang–Rhys factors, moved by 10% or more. Searching 26 crossings in all coordinates changed their barriers by about 20% of their mean, and lowered 5 by over 0.1 eV. In a small cell, VASP's HSE06 repeated 172 sums of the two relaxation energies to 0.3% of their mean in the wider gaps, and to 0.5% in the narrower. In one more it ended in another electronic state, and was 55% higher. A barrier that rests on an extended curve is rough. Searching 61 defects again, with three times the random moves, found a lower state at 7 of their 183 stable charges (4%).", "definitions": "Q is the mass-weighted distance along the straight line from the higher charge's minimum (x = 0) to the lower's (x = 1). A charge's relaxation energy is its energy at the other's structure above its own minimum. Its phonon energy is from the cell's curvature along Q about that minimum, and its Huang–Rhys factor counts the phonons in its relaxation. A barrier on the curves is the least classical energy at which the two states meet, with the carrier at its band's edge. Tunnelling or a crossing off the line can make a real activation energy far lower, and a repulsive centre's field adds to it. Marcus's is (released − λ)²/4λ, for the mean relaxation energy λ, where the two are within twofold. A capture is inverted if it releases more than the final charge's relaxation energy. Light's energies are vertical ones, between the level and that band's edge. They're given where they lie in the gap and both charges keep the carrier on the defect, and don't show that it glows. A width is at half height, for a Gaussian. It takes one vibration along the line for all those in the cell, and so is narrower than they would give wherever soft and stiff ones both take part. A cross-section is for direct capture by many phonons alone, into one final structure, and is the coefficient over √(3kT/m), with the density-of-states mass. It leaves out capture through excited or hydrogen-like states, other vibrations, Auger capture and light, so a real one can be far larger. The carrier is taken to be in its band, though many oxides trap holes by themselves. A host's atom between the sites, with an empty site beside it, has sometimes just swung aside by about 1 Å, with its bonds whole. A small v is a vacancy.", "notes_with_values_in_HSE06_unless_they_name_another_method": ["In this host HSE06 traps a hole with no defect, about 0.35 eV from its band's edge. So a defect binds one only by as much as its level is deeper than that."], "band_gap_eV": {"HSE06": 5.62, "DD-r²SCAN": 6.33, "HISS": 6.49, "r²SCAN": 4.47}, "level_above_valence_band_eV": {"HSE06": 4.95, "DD-r²SCAN": 5.29, "HISS": 5.48, "r²SCAN": 4.22}, "distance_between_the_minima_u½Å": {"HSE06": 1.58, "DD-r²SCAN": 1.61, "HISS": 1.6, "r²SCAN": 1.47}, "longest_move_of_an_atom_Å": {"HSE06": 0.11, "DD-r²SCAN": 0.12, "HISS": 0.12, "r²SCAN": 0.1}, "part_of_each_relaxation_energy_from_ions_beyond_the_cell_eV": 0.29, "states": [{"charge": 0, "net_spin_μB": 0, "structure_in_HSE06": "One Al lies on a 7-fold site of Hf, with 6 O at 1.89 to 2.13 Å. One Ta lies on a 7-fold site of Hf, with 7 O at 1.92 to 2.26 Å. Those two atoms are 3.75 Å apart.", "relaxation_energy_eV": {"HSE06": 0.93, "DD-r²SCAN": 0.98, "HISS": 1.04, "r²SCAN": 0.8}, "phonon_energy_meV": {"HSE06": 47, "DD-r²SCAN": 48, "HISS": 50, "r²SCAN": 45}, "Huang_Rhys_factor": {"HSE06": 17.0, "DD-r²SCAN": 18.0, "HISS": 18.0, "r²SCAN": 15.0}}, {"charge": -1, "net_spin_μB": 1, "structure_in_HSE06": "One Al lies on a 7-fold site of Hf, with 6 O at 1.89 to 2.12 Å. One Ta lies on a 7-fold site of Hf, with 7 O at 1.97 to 2.34 Å. Those two atoms are 3.74 Å apart.", "relaxation_is_a_rough_one_from_an_extended_curve_in": "r²SCAN", "relaxation_energy_eV": {"HSE06": 0.84, "DD-r²SCAN": 0.91, "HISS": 1.0, "r²SCAN": 0.7}, "phonon_energy_meV": {"HSE06": 45, "DD-r²SCAN": 46, "HISS": 49, "r²SCAN": 41}, "Huang_Rhys_factor": {"HSE06": 16.0, "DD-r²SCAN": 17.0, "HISS": 18.0, "r²SCAN": 14.0}}], "electron_capture": {"reaction": "Al_Hf–Ta_Hf(0) + e⁻ → Al_Hf–Ta_Hf(-1)", "centre": "neutral", "energy_released_eV": {"HSE06": 0.66, "DD-r²SCAN": 1.05, "HISS": 1.01, "r²SCAN": 0.25}, "barrier_rests_on_an_extended_curve_in": "DD-r²SCAN and r²SCAN", "barrier_on_the_curves_eV": {"HSE06": 0.01, "DD-r²SCAN": 0.01, "HISS": 0.0, "r²SCAN": 0.08}, "Marcus's_barrier_eV": {"HSE06": 0.01, "DD-r²SCAN": 0.0, "HISS": 0.0, "r²SCAN": 0.08}, "emitted_light_eV": {"DD-r²SCAN": 0.13}, "absorbed_light_that_frees_the_carrier_eV": {"HSE06": 1.59, "DD-r²SCAN": 2.03, "HISS": 2.05, "r²SCAN": 1.05}, "direct_multiphonon_cross_section_at_300_K_cm²": {"HSE06": 8.6e-15, "DD-r²SCAN": 1.2e-14, "HISS": 1.2e-14, "r²SCAN": 7.2e-16}, "its_range_among_the_hybrids_in_decades": 0.1, "in_HSE06": {"coupling_eV_per_u½Å": 0.041, "coupling_taken_at": "Al_Hf–Ta_Hf(-1)", "Sommerfeld_factor_at_300_K": 1.0, "coefficient_at_300_K_cm³_per_s": 7.5e-08, "cross_section_cm²": {"150 K": 1.3e-14, "450 K": 6.5e-15}, "its_activation_energy_near_300_K_eV": -0.02}}, "hole_capture": {"reaction": "Al_Hf–Ta_Hf(-1) + h⁺ → Al_Hf–Ta_Hf(0)", "centre": "attractive", "energy_released_eV": {"HSE06": 4.95, "DD-r²SCAN": 5.29, "HISS": 5.48, "r²SCAN": 4.22}, "barrier_on_the_curves_eV": {"HSE06": "over 2.5", "DD-r²SCAN": "over 2.5", "HISS": "over 2.5", "r²SCAN": "over 2.5"}, "Marcus's_barrier_eV": {"HSE06": "over 2.5", "DD-r²SCAN": "over 2.5", "HISS": "over 2.5", "r²SCAN": "over 2.5"}, "emitted_light_eV": {"HSE06": 4.02, "DD-r²SCAN": 4.31, "HISS": 4.45, "r²SCAN": 3.42}, "its_width_at_0_K_eV": {"HSE06": 0.55, "DD-r²SCAN": 0.56, "HISS": 0.58, "r²SCAN": 0.52}, "absorbed_light_that_frees_the_carrier_eV": {"DD-r²SCAN": 6.2, "HISS": 6.48}, "doubts_on_the_cross_section": "In HSE06 the capture releases over three times its relaxation energy, where one vibration gives far too little, and other routes usually take over. An attractive centre often captures much faster through its hydrogen-like states.", "direct_multiphonon_cross_section_at_300_K_cm²": {"HSE06": "under 1e-24", "DD-r²SCAN": "under 1e-24", "HISS": "under 1e-24", "r²SCAN": "under 1e-24"}, "in_HSE06": {"coupling_eV_per_u½Å": 0.012, "coupling_taken_at": "Al_Hf–Ta_Hf(0)", "Sommerfeld_factor_at_300_K": 9.0}}, "agreement_between_methods": {"the_level_lies": {"in the gap's upper half": "HSE06, DD-r²SCAN, HISS and r²SCAN"}, "the_lower_barrier_on_the_curves_is": {"the electron's": "HSE06, DD-r²SCAN, HISS and r²SCAN"}, "the_electron's_capture_is": {"not inverted": "HSE06 and r²SCAN", "inverted": "DD-r²SCAN and HISS"}, "the_hole's_capture_is": {"inverted": "HSE06, DD-r²SCAN, HISS and r²SCAN"}, "range_of_λ_among_the_hybrids_as_percent_of_its_mean": 14}, "atoms_in_HSE06": {"orbital_that_takes_the_carrier": "By Löwdin's projections at x = 0.5 and one k-point, which can make like atoms differ, it has 68% on Ta1 (mostly d), and 3% on the half of the atoms that is furthest from the defect.", "bonds_and_near_distances_that_change_most_Å_from_0_to_-1": ["O7–Zr3 2.391 → 2.266", "Zr2–O4 2.243 → 2.120", "O4–Ta1 1.927 → 2.039", "Zr1–O8 2.415 → 2.307", "O7–Ta1 2.024 → 2.107", "Hf1–O4 2.247 → 2.164"], "columns": "atom | place at x = 0, in Å from the defect's middle | move to x = 1, in Å | moments at x = 0 and 1, in μB | Bader charges likewise", "nearest_atoms": ["Al1 | 1.41 1.24 0.08 | -0.01 0.01 0.02 | 0.00 0.00 | 2.59 2.58", "Ta1 | -1.41 -1.24 -0.08 | 0.01 -0.01 0.03 | 0.00 0.71 | 3.11 2.69", "O1 | 1.75 2.11 1.72 | 0.01 0.01 0.01 | 0.00 0.00 | -1.46 -1.46", "O2 | 0.35 2.61 -0.76 | 0.00 0.01 0.01 | 0.00 0.00 | -1.48 -1.48", "O3 | -0.62 -0.15 -1.45 | 0.03 -0.01 -0.02 | 0.00 0.01 | -1.28 -1.31", "O4 | -2.27 -2.82 -0.75 | -0.05 -0.07 -0.07 | 0.00 0.03 | -1.33 -1.36", "O5 | 2.94 2.14 -0.74 | 0.00 -0.01 0.01 | 0.00 0.00 | -1.45 -1.45", "O6 | 2.08 -0.09 -1.26 | 0.02 -0.02 0.01 | 0.00 0.00 | -1.46 -1.46", "O7 | -2.69 -0.28 1.16 | -0.09 -0.01 0.06 | 0.00 0.03 | -1.36 -1.38", "O8 | -0.06 0.14 1.00 | -0.02 0.07 0.07 | 0.00 0.03 | -1.43 -1.44", "O9 | -0.89 -2.19 1.66 | 0.01 0.01 0.04 | 0.00 0.01 | -1.35 -1.36", "O10 | 0.28 -2.27 -0.73 | 0.00 -0.06 -0.07 | 0.00 0.02 | -1.35 -1.36", "O11 | 2.52 -0.20 1.20 | -0.01 0.01 0.00 | 0.00 0.00 | -1.42 -1.42", "O12 | -3.07 -0.27 -1.28 | -0.01 0.04 -0.02 | 0.00 0.01 | -1.36 -1.36", "Zr1 | -1.72 1.12 2.46 | 0.00 -0.02 -0.02 | 0.00 0.02 | 2.74 2.73", "Zr2 | -1.71 -3.94 -2.61 | -0.01 0.03 0.03 | 0.00 0.02 | 2.74 2.73", "Hf1 | -4.06 -3.96 -0.01 | 0.03 0.01 -0.02 | 0.00 0.01 | 2.78 2.78", "Zr3 | -4.38 -1.28 2.52 | 0.01 0.02 -0.02 | 0.00 0.01 | 2.74 2.73"]}, "curves_in_HSE06": {"columns": "x | Q in u½Å | the cell's energy in eV above its own minimum, of Al_Hf–Ta_Hf(0) | of Al_Hf–Ta_Hf(-1). Brackets mark a point that the curve leaves out, as one charge's electrons are changing their state there or before it, and a dash one that wasn't obtained.", "points": ["-1.90 | -3.01 | 2.613 | –", "-1.42 | -2.24 | 1.410 | –", "-0.94 | -1.48 | 0.608 | –", "-0.46 | -0.73 | 0.144 | (0.819)", "0.00 | 0.00 | 0.000 | 0.556", "0.25 | 0.39 | 0.041 | 0.325", "0.50 | 0.79 | 0.163 | 0.148", "0.75 | 1.18 | 0.364 | 0.038", "1.00 | 1.58 | 0.644 | 0.000", "1.48 | 2.34 | 1.409 | 0.146", "1.98 | 3.13 | 2.495 | 0.606", "2.48 | 3.92 | 3.909 | 1.407", "3.00 | 4.73 | 5.720 | 2.610"]}, "host_crystal": {"primitive_cell_Å": ["0.0000 5.0511 0.0000", "-0.0077 0.0000 5.0781", "5.2654 0.0000 -0.0080"], "supercell_matrix": [[-2, 1, -1], [1, -2, -1], [-1, -2, 1]], "nearest_image_Å": 12.5, "means_over_directions_in_r²SCAN": {"optical_permittivity": 4.88, "static_permittivity": 23.6, "mean_longitudinal_optical_phonon_meV": 83}, "masses_of_one_band_and_valley_in_HSE06": {"electron": {"density_of_states": 1.8, "harmonic_mean": 1.8}, "hole": {"density_of_states": 2.5, "harmonic_mean": 1.7}}}, "run_times": ["HSE06 relaxation and search for lower electronic states in our DFT code, 3 runs (144 atoms): 33 to 41 s each on one H100.", "HSE06 in our DFT code: both charges' relaxations, the points of both curves, and the searches for lower electronic states (144 atoms): 239 s on one H100.", "HSE06 relaxation of the perfect supercell, and band edges in the primitive cell, in our DFT code (144 atoms): 24 s on one H200.", "HSE06 electron–phonon couplings with the band edges in our DFT code (144 atoms): 162 s on one H100.", "DD-r²SCAN in our DFT code: both charges' relaxations, the points of both curves, and the searches for lower electronic states (144 atoms): 350 s on one H100.", "DD-r²SCAN relaxation of the perfect supercell, and band edges in the primitive cell, in our DFT code (144 atoms): 24 s on one H200.", "HISS in our DFT code: both charges' relaxations, the points of both curves, and the searches for lower electronic states (144 atoms): 338 s on one H100.", "HISS relaxation of the perfect supercell, and band edges in the primitive cell, in our DFT code (144 atoms): 34 s on one H200.", "r²SCAN in our DFT code: both charges' relaxations, the points of both curves, and the searches for lower electronic states (144 atoms): 1,177 s on 32 vCPUs (AMD EPYC 9755).", "r²SCAN relaxation of the perfect supercell, and band edges in the primitive cell, in our DFT code (144 atoms): 17 s on 32 vCPUs (AMD EPYC)."]}